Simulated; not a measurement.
{"formula": "Sr3SeS2", "space_group": "P-3m1", "property": "quasiparticle band gap", "method": {"name": "G₀W₀ from r²SCAN, without phonons or spin–orbit coupling, but for the values that name the coupling", "program": "dft", "known_error": "In our tests on 44 semiconductors without heavy atoms, none an oxide, G₀W₀ from r²SCAN missed the measured band gap by 0.15 eV on average, and was more often too wide."}, "notes": ["For the gap with spin–orbit coupling, each band edge is moved as the coupling moves it in r²SCAN.", "Excitons absorb light below this gap: by some tens of meV in a covalent semiconductor, by up to several tenths of an eV in an oxide, and by 1 to 4 eV where molecular ions or separate groups, such as NO₂⁻ or VO₄³⁻, hold them.", "The DFT code gives the quasiparticle levels, and our own scripts extrapolate them in plane waves and k-points and interpolate them onto a denser mesh of k-points."], "structure": {"cell": {"a": 4.306, "c": 10.556}, "sites": [["Sr", "1a", 0, 0, 0], ["Sr", "2d", "1/3", "2/3", 0.3259], ["Se", "1b", 0, 0, 0.5], ["S", "2d", "1/3", "2/3", 0.837]], "relaxed_in": "r²SCAN+rVV10", "starting_structure": "a calculated one from the Open Quantum Materials Database"}, "values": {"band_gap_eV": 4.12, "gap_type": "indirect", "valence_top_at": "Γ", "conduction_bottom_at": "M", "least_direct_gap_eV": 4.65, "least_direct_gap_at": "M", "numerical_error_eV": 0.07, "quasiparticle_weight_at_valence_top": 0.79, "quasiparticle_weight_at_conduction_bottom": 0.83, "gap_between_the_same_states_in_r²SCAN_eV": 2.71, "gap_between_the_same_states_with_bare_exchange_eV": 9.1, "band_gap_with_spin_orbit_eV": 4.03, "least_direct_gap_with_spin_orbit_eV": 4.59}, "ground_state": {"method": "r²SCAN+rVV10", "program": "dft", "energy_above_hull_meV_per_atom": 5, "band_gap_eV": 2.66, "magnetic_order": "none"}, "notes_on_the_results": {"notes": ["G₀W₀ starts from r²SCAN without rVV10, whose gap on this structure is 2.71 eV.", "On 50 k-points, with the screening and the empty bands cut off at 100 eV, G₀W₀'s gap is an unconverged 3.85 eV. Extrapolating the mesh, from 32 and 50 points, changes that by 0.00 eV. Extrapolating the basis, by runs with harder PAW files and cutoffs of up to 260 eV on a coarser mesh, and by a remainder that is fitted to higher cutoffs in small cells, changes it by +0.27 eV. The numerical error is about ±0.07 eV, mostly from the basis."]}, "run_times": {"this_property": ["G₀W₀@r²SCAN quasiparticle energies with their ground state, 6 runs (6 atoms): from 10 s (4 k-points, 414 bands, 100 eV screening cutoff) to 43 s (50 k-points, 414 bands, 100 eV screening cutoff) on 4 vCPUs (Intel Xeon), summing to 2.6 min.", "r²SCAN+rVV10 single point with band energies (6 atoms, 81 k-points, bands at 4 k-points): 8 s on 4 vCPUs (Intel Xeon).", "r²SCAN single point, 2 runs (6 atoms): 6 s (81 k-points) and 8 s (243 k-points) on 4 vCPUs (AMD EPYC).", "r²SCAN single point with band energies, 2 runs (6 atoms, 81 k-points): 6 s (bands at 11 k-points) and 9 s (bands at 58 k-points) on 4 vCPUs (AMD EPYC).", "r²SCAN+SOC single point with band energies (6 atoms, 81 k-points, with a search for the band edges over many further k-points): 11 s on 16 vCPUs (Intel Xeon).", "Together these used 16 vCPU-minutes."]}}